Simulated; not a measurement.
{"formula": "C18H54B2P2Si4", "space_group": "P-1", "property": "refractive index and optical absorption", "method": {"name": "r²SCAN+rVV10 by independent particles, moved to HSE06's gap, without excitons, local fields, phonons or spin–orbit coupling", "program": "dft", "known_error": "In our tests on three crystals of molecules or rare-gas atoms the refractive index was 6 to 9% too high, partly because their relaxed cells are denser than the measured ones."}, "notes": ["The onsets rest on HSE06's gap, which is too narrow in such crystals, and leave out excitons, which lower a real edge and so take back much of that error, or reverse it. In our two tests, that gap lay 0.3 and 0.4 eV above the measured edge of absorption.", "The remaining notes are on the crystal's structure and ground state.", "In a crystal of molecules, the gap in r²SCAN+rVV10 was typically 35 to 45% narrower than by G₀W₀ in our tests."], "structure": {"cell": {"a": 6.477, "b": 8.566, "c": 12.975, "alpha": 82.28, "beta": 84.52, "gamma": 78.19}, "sites": [["Si", "2i", 0.1241, 0.4683, 0.1639], ["Si", "2i", 0.2855, 0.0853, 0.2003], ["B", "2i", 0.3857, 0.752, 0.6426], ["C", "2i", 0.0214, 0.4257, 0.0411], ["C", "2i", 0.0775, 0.0231, 0.1335], ["C", "2i", 0.083, 0.3727, 0.7785], ["C", "2i", 0.171, 0.2784, 0.2609], ["C", "2i", 0.1989, 0.1733, 0.4818], ["C", "2i", 0.2327, 0.4934, 0.4118], ["C", "2i", 0.3738, 0.5469, 0.1275], ["C", "2i", 0.3691, 0.9106, 0.301], ["C", "2i", 0.483, 0.8842, 0.8926], ["P", "2i", 0.3117, 0.2928, 0.3729], ["H", "2i", 0.0158, 0.2968, 0.7351], ["H", "2i", 0.0572, 0.9921, 0.8113], ["H", "2i", 0.0103, 0.2662, 0.2925], ["H", "2i", 0.0184, 0.1052, 0.0665], ["H", "2i", 0.0265, 0.2007, 0.4823], ["H", "2i", 0.0616, 0.5321, 0.4175], ["H", "2i", 0.1235, 0.6219, 0.9371], ["H", "2i", 0.1347, 0.3293, 0.0076], ["H", "2i", 0.143, 0.9064, 0.1062], ["H", "2i", 0.1682, 0.2932, 0.8404], ["H", "2i", 0.199, 0.4268, 0.7266], ["H", "2i", 0.2473, 0.2027, 0.554], ["H", "2i", 0.2547, 0.0452, 0.478], ["H", "2i", 0.2334, 0.8799, 0.3506], ["H", "2i", 0.2935, 0.4917, 0.4877], ["H", "2i", 0.3025, 0.5793, 0.357], ["H", "2i", 0.3426, 0.6552, 0.0718], ["H", "2i", 0.3164, 0.8873, 0.6629], ["H", "2i", 0.3344, 0.7297, 0.5587], ["H", "2i", 0.3409, 0.652, 0.7121], ["H", "2i", 0.3761, 0.8273, 0.857], ["H", "2i", 0.4394, 0.5778, 0.1947], ["H", "2i", 0.3934, 0.9988, 0.9148], ["H", "2i", 0.44, 0.8071, 0.2597], ["H", "2i", 0.4673, 0.1912, 0.0358], ["H", "2i", 0.496, 0.4593, 0.0914], ["H", "2i", 0.4861, 0.9291, 0.3507]], "relaxed_in": "r²SCAN+rVV10", "starting_structure": "a measured one from the Crystallography Open Database"}, "values": {"refractive_index_at_long_wavelengths": 1.64, "electronic_permittivity": 2.68, "refractive_index_at_589_nm": 1.66, "refractive_index_at_589_nm_by_polarisation": {"at 40° from a": 1.65, "at 6° from b": 1.65, "at 32° from c": 1.67}, "birefringence_at_long_wavelengths": 0.016, "birefringence_at_589_nm": 0.018, "abbe_number": 51, "onset_of_direct_absorption_at_1_per_μm_eV": 7.05, "onset_above_band_gap_eV": 0.35, "onset_of_direct_absorption_at_10_per_μm_eV": 7.27, "direct_absorption_at_589_nm_per_μm": 0, "efficiency_of_an_ideal_solar_cell_0.5_μm_thick_by_direct_absorption_percent": 0.0}, "ground_state": {"method": "r²SCAN+rVV10", "program": "dft", "energy_above_hull_meV_per_atom": 65, "magnetic_order": "none"}, "notes_on_the_results": {"notes": ["Every transition is moved up by 0.93 eV, which makes the least direct gap 6.74 eV, as in HSE06. The band gap in HSE06 is 6.69 eV, and without phonons nothing is absorbed between the two.", "The transition across r²SCAN+rVV10's least direct gap, at Γ, is forbidden or nearly so: its Kane energy 2|p|²/m is under 0.01 eV. The first transition at that point whose mean Kane energy is 1 eV or more lies 0.49 eV higher.", "Direct absorption that is under 1 per μm, but can still matter in a thick piece, begins at the least direct gap of 6.74 eV.", "Some polarisation reaches 1 per μm at 6.91 eV, and at 7.20 eV all of them do, a spread of 0.29 eV. The first polarisation lies nearly perpendicular to the bc plane and the last at 25° from b, 70° apart.", "Up to 14 eV, the mean ε₂, smoothed by 0.1 eV, has a peak of 4.2 at 11.0 eV.", "The remaining notes are on the crystal's structure and ground state.", "Its volume ends 7% smaller than in the measured structure from which it began. The calculation leaves out thermal and zero-point expansion."]}, "run_times": {"this_property": ["HSE06 single point with band energies (80 atoms, 12 k-points, bands at 8 k-points): 56 s on 32 vCPUs (Intel Xeon).", "r²SCAN+rVV10 single point with independent-particle optics (80 atoms, 30 k-points, 268 bands, k·p interpolation between the k-points): 87 s on 16 vCPUs (AMD EPYC).", "r²SCAN+rVV10 single point with independent-particle optics (80 atoms, 30 k-points, 1 k-point for the optics, 132 empty bands): 26 s on 16 vCPUs (AMD EPYC).", "Together these used 60 vCPU-minutes."]}}